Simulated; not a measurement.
{"material": "amorphous Al₀.₆Ga₀.₄O₀.₉₁N₀.₃₉ on GaN", "family": "amorphous insulators on GaN and silicon carbide", "design": {"channel": "GaN", "host": "Al", "guest": "Ga", "share": 0.4, "nitrogen": 0.3}, "what": "one periodic stack of amorphous Al₀.₆Ga₀.₄O₀.₉₁N₀.₃₉ and GaN(0001), with two interfaces", "formula": "Al36Ga144H18N146O60", "method": "Quenched from the melt with the learned potential PET-MAD, and partly relaxed in r²SCAN with the channel's inner planes held. The barriers use this stack's line-up, HSE06 edges for the channel, and dielectric-dependent PBE0 edges for the vibrating glass. The channel is two mirrored halves, whose backs are capped with hydrogen and face each other across a gap.", "check_against_measurements": {"summary": "Barriers for holes were compared with 18 photoemission values from three groups, mostly of simple oxides on GaN. A change of insulator within one group's values was 0.63 eV off, against 1.03 eV for predicting no change, but among the metal oxides alone it was hardly better than predicting no change. Barriers for electrons failed the same check (1.6 eV off, no better than no change), and oxynitrides, the interface's own dipole and the other properties are unchecked.", "properties": {"barrier for holes": {"bar": "missed, with an error in a change of 0.63 eV, where 0.5 was allowed and predicting no change gives 1.03", "least_change_taken_as_resolved": "0.65 eV"}}, "failed": {"barrier for electrons": "an error in a change of 1.63 eV, against a bar of 0.50 and 1.60 for predicting no change"}}, "known_limit": "Against 12 measured cases on GaN and SiC, ten of this method's conduction edges were within about 0.8 eV, as often high as low. MgO's was about 3 eV too low, and that of an oxide of Al and Ti 1.5 eV too high. So a change in the barrier for electrons between insulators was no better than predicting none.", "caveats": ["By our own rule, a cell is partly crystallised if its cations' strongest Bragg peak is over half a perfect crystal's. Glassy ones have 0.15 to 0.4 of it, and some lie between.", "The hybrid's gaps of these glasses can miss those of real films by about 2 eV either way. Silica's is 9.9 eV against a measured 8.9 (Afanas'ev and Stesmans, 2000), and MgO's barriers on GaN are 2.3 eV for holes and 0.1 for electrons, against a measured 1.2 and 2.8 (Supardan and colleagues, 2019)."], "against_photoemission": "This very pair wasn't compared. In the check's Al₂O₃ on GaN, the insulator's conduction edge over the channel's valence edge is 0.13 eV above the median of 3 series of measurements (whose values span 0.8 eV), and the barrier for holes is within 0.1 eV of the median of 2 series of measurements (whose values span 0.8 eV). In the check's Al₀.₆₄Ti₀.₃₆O₁.₆₈ on GaN, the insulator's conduction edge over the channel's valence edge is 1.55 eV above one group's measured value, and the barrier for holes is 0.66 eV above one group's measured value. Nitrogen moves the valence edge, and this design may miss by another amount.", "quench_ps": 13.8, "partly_crystallised": false, "strongest_bragg_peak_of_the_cations": 0.376, "barriers_ev": {"electrons": 1.818, "holes": -0.614}, "r2scan_gap_at_one_k_point_ev": 0.61, "largest_force_left_ev_angstrom": 0.057, "structure_from_learned_potential": {"lattice_angstrom": [[9.567, 5.524, 0.0], [-9.567, 5.524, 0.0], [0.0, 0.0, 49.251]], "sites_fractional": [["Ga", 0.9871, 0.4958, 0.575], ["Ga", 0.1663, 0.8344, 0.5693], ["Ga", 0.9973, 0.9982, 0.5684], ["Ga", 0.1647, 0.3334, 0.5676], ["Ga", 0.3311, 0.6657, 0.5688], ["Ga", 0.3317, 0.1681, 0.5666], ["Ga", 0.4957, 0.4996, 0.5686], ["Ga", 0.6667, 0.8352, 0.5684], ["Ga", 0.5003, 0.9978, 0.5668], ["Ga", 0.6597, 0.3237, 0.5698], ["Ga", 0.8366, 0.6674, 0.5709], ["Ga", 0.8384, 0.1695, 0.5695], ["N", 0.16, 0.6629, 0.5591], ["N", 0.3327, 0.0002, 0.5558], ["N", 0.1635, 0.1661, 0.5555], ["N", 0.3309, 0.5003, 0.5558], ["N", 0.4977, 0.8294, 0.5555], ["N", 0.4986, 0.3344, 0.556], ["N", 0.668, 0.6668, 0.5582], ["N", 0.8327, 0.9999, 0.5557], ["N", 0.6682, 0.1632, 0.5559], ["N", 0.8262, 0.4967, 0.5579], ["N", 0.9996, 0.8322, 0.5562], ["N", 0.0013, 0.3405, 0.557], ["Ga", 0.1644, 0.6648, 0.518], ["Ga", 0.3329, 0.9995, 0.5162], ["Ga", 0.1658, 0.1664, 0.5161], ["Ga", 0.3331, 0.5, 0.5163], ["Ga", 0.4997, 0.8324, 0.5162], ["Ga", 0.5008, 0.334, 0.5165], ["Ga", 0.6677, 0.6669, 0.5173], ["Ga", 0.8331, 0.0006, 0.5165], ["Ga", 0.6676, 0.1669, 0.5166], ["Ga", 0.8333, 0.4998, 0.5179], ["Ga", 0.9998, 0.833, 0.5167], ["Ga", 0.9998, 0.3351, 0.5173], ["N", 0.0, 0.5, 0.504], ["N", 0.1667, 0.8333, 0.504], ["N", 0.0, 0.0, 0.504], ["N", 0.1667, 0.3333, 0.504], ["N", 0.3333, 0.6667, 0.504], ["N", 0.3333, 0.1667, 0.504], ["N", 0.5, 0.5, 0.504], ["N", 0.6667, 0.8333, 0.504], ["N", 0.5, 0.0, 0.504], ["N", 0.6667, 0.3333, 0.504], ["N", 0.8333, 0.6667, 0.504], ["N", 0.8333, 0.1667, 0.504], ["Ga", 0.0, 0.5, 0.4642], ["Ga", 0.1667, 0.8333, 0.4642], ["Ga", 0.0, 0.0, 0.4642], ["Ga", 0.1667, 0.3333, 0.4642], ["Ga", 0.3333, 0.6667, 0.4642], ["Ga", 0.3333, 0.1667, 0.4642], ["Ga", 0.5, 0.5, 0.4642], ["Ga", 0.6667, 0.8333, 0.4642], ["Ga", 0.5, 0.0, 0.4642], ["Ga", 0.6667, 0.3333, 0.4642], ["Ga", 0.8333, 0.6667, 0.4642], ["Ga", 0.8333, 0.1667, 0.4642], ["N", 0.1667, 0.6667, 0.4512], ["N", 0.3333, 1.0, 0.4512], ["N", 0.1667, 0.1667, 0.4512], ["N", 0.3333, 0.5, 0.4512], ["N", 0.5, 0.8333, 0.4512], ["N", 0.5, 0.3333, 0.4512], ["N", 0.6667, 0.6667, 0.4512], ["N", 0.8333, 1.0, 0.4512], ["N", 0.6667, 0.1667, 0.4512], ["N", 0.8333, 0.5, 0.4512], ["N", 0.0, 0.8333, 0.4512], ["N", 1.0, 0.3333, 0.4512], ["Ga", 0.1667, 0.6667, 0.4115], ["Ga", 0.3333, 1.0, 0.4115], ["Ga", 0.1667, 0.1667, 0.4115], ["Ga", 0.3333, 0.5, 0.4115], ["Ga", 0.5, 0.8333, 0.4115], ["Ga", 0.5, 0.3333, 0.4115], ["Ga", 0.6667, 0.6667, 0.4115], ["Ga", 0.8333, 1.0, 0.4115], ["Ga", 0.6667, 0.1667, 0.4115], ["Ga", 0.8333, 0.5, 0.4115], ["Ga", 0.0, 0.8333, 0.4115], ["Ga", 1.0, 0.3333, 0.4115], ["N", 0.0, 0.5, 0.3985], ["N", 0.1667, 0.8333, 0.3985], ["N", 0.0, 0.0, 0.3985], ["N", 0.1667, 0.3333, 0.3985], ["N", 0.3333, 0.6667, 0.3985], ["N", 0.3333, 0.1667, 0.3985], ["N", 0.5, 0.5, 0.3985], ["N", 0.6667, 0.8333, 0.3985], ["N", 0.5, 0.0, 0.3985], ["N", 0.6667, 0.3333, 0.3985], ["N", 0.8333, 0.6667, 0.3985], ["N", 0.8333, 0.1667, 0.3985], ["Ga", 0.0, 0.5, 0.3587], ["Ga", 0.1667, 0.8333, 0.3587], ["Ga", 0.0, 0.0, 0.3587], ["Ga", 0.1667, 0.3333, 0.3587], ["Ga", 0.3333, 0.6667, 0.3587], ["Ga", 0.3333, 0.1667, 0.3587], ["Ga", 0.5, 0.5, 0.3587], ["Ga", 0.6667, 0.8333, 0.3587], ["Ga", 0.5, 0.0, 0.3587], ["Ga", 0.6667, 0.3333, 0.3587], ["Ga", 0.8333, 0.6667, 0.3587], ["Ga", 0.8333, 0.1667, 0.3587], ["N", 0.1667, 0.6667, 0.3458], ["N", 0.3333, 1.0, 0.3458], ["N", 0.1667, 0.1667, 0.3458], ["N", 0.3333, 0.5, 0.3458], ["N", 0.5, 0.8333, 0.3458], ["N", 0.5, 0.3333, 0.3458], ["N", 0.6667, 0.6667, 0.3458], ["N", 0.8333, 1.0, 0.3458], ["N", 0.6667, 0.1667, 0.3458], ["N", 0.8333, 0.5, 0.3458], ["N", 0.0, 0.8333, 0.3458], ["N", 1.0, 0.3333, 0.3458], ["H", 0.3333, 1.0, 0.325], ["H", 0.1667, 0.1667, 0.325], ["H", 0.3333, 0.5, 0.325], ["H", 0.5, 0.8333, 0.325], ["H", 0.6667, 0.6667, 0.325], ["H", 0.6667, 0.1667, 0.325], ["H", 0.8333, 0.5, 0.325], ["H", 0.0, 0.8333, 0.325], ["H", 1.0, 0.3333, 0.325], ["Ga", 0.9973, 0.5007, 0.9982], ["Ga", 0.1719, 0.8343, 0.9965], ["Ga", 0.0009, 0.0019, 0.0003], ["Ga", 0.171, 0.3441, 0.9992], ["Ga", 0.3401, 0.6642, 0.0004], ["Ga", 0.3356, 0.173, 0.0027], ["Ga", 0.5016, 0.5019, 0.0024], ["Ga", 0.6645, 0.8396, 0.9966], ["Ga", 0.5012, 0.0028, 0.007], ["Ga", 0.6651, 0.3361, 0.0015], ["Ga", 0.8372, 0.672, 0.0004], ["Ga", 0.8412, 0.1725, 0.9993], ["N", 0.1693, 0.6672, 0.0102], ["N", 0.3321, 0.9996, 0.0132], ["N", 0.1655, 0.1708, 0.0124], ["N", 0.3372, 0.5025, 0.0155], ["N", 0.5031, 0.8382, 0.0138], ["N", 0.5026, 0.3354, 0.0154], ["N", 0.6712, 0.6763, 0.0114], ["N", 0.8331, 0.0021, 0.0122], ["N", 0.671, 0.1697, 0.012], ["N", 0.8344, 0.5039, 0.013], ["N", 0.0073, 0.837, 0.0122], ["N", 0.9985, 0.338, 0.0134], ["Ga", 0.1667, 0.6664, 0.0515], ["Ga", 0.331, 0.9989, 0.0535], ["Ga", 0.1657, 0.1678, 0.0525], ["Ga", 0.3331, 0.4997, 0.0537], ["Ga", 0.5008, 0.8319, 0.0535], ["Ga", 0.5004, 0.3341, 0.054], ["Ga", 0.6676, 0.6687, 0.0521], ["Ga", 0.8328, 0.9999, 0.0521], ["Ga", 0.6694, 0.1689, 0.0533], ["Ga", 0.8344, 0.5009, 0.0527], ["Ga", 0.0015, 0.834, 0.0523], ["Ga", 0.0003, 0.3344, 0.0525], ["N", 0.0, 0.5, 0.0657], ["N", 0.1667, 0.8333, 0.0657], ["N", 0.0, 0.0, 0.0657], ["N", 0.1667, 0.3333, 0.0657], ["N", 0.3333, 0.6667, 0.0657], ["N", 0.3333, 0.1667, 0.0657], ["N", 0.5, 0.5, 0.0657], ["N", 0.6667, 0.8333, 0.0657], ["N", 0.5, 0.0, 0.0657], ["N", 0.6667, 0.3333, 0.0657], ["N", 0.8333, 0.6667, 0.0657], ["N", 0.8333, 0.1667, 0.0657], ["Ga", 0.0, 0.5, 0.1055], ["Ga", 0.1667, 0.8333, 0.1055], ["Ga", 0.0, 0.0, 0.1055], ["Ga", 0.1667, 0.3333, 0.1055], ["Ga", 0.3333, 0.6667, 0.1055], ["Ga", 0.3333, 0.1667, 0.1055], ["Ga", 0.5, 0.5, 0.1055], ["Ga", 0.6667, 0.8333, 0.1055], ["Ga", 0.5, 0.0, 0.1055], ["Ga", 0.6667, 0.3333, 0.1055], ["Ga", 0.8333, 0.6667, 0.1055], ["Ga", 0.8333, 0.1667, 0.1055], ["N", 0.1667, 0.6667, 0.1185], ["N", 0.3333, 1.0, 0.1185], ["N", 0.1667, 0.1667, 0.1185], ["N", 0.3333, 0.5, 0.1185], ["N", 0.5, 0.8333, 0.1185], ["N", 0.5, 0.3333, 0.1185], ["N", 0.6667, 0.6667, 0.1185], ["N", 0.8333, 1.0, 0.1185], ["N", 0.6667, 0.1667, 0.1185], ["N", 0.8333, 0.5, 0.1185], ["N", 0.0, 0.8333, 0.1185], ["N", 1.0, 0.3333, 0.1185], ["Ga", 0.1667, 0.6667, 0.1582], ["Ga", 0.3333, 1.0, 0.1582], ["Ga", 0.1667, 0.1667, 0.1582], ["Ga", 0.3333, 0.5, 0.1582], ["Ga", 0.5, 0.8333, 0.1582], ["Ga", 0.5, 0.3333, 0.1582], ["Ga", 0.6667, 0.6667, 0.1582], ["Ga", 0.8333, 1.0, 0.1582], ["Ga", 0.6667, 0.1667, 0.1582], ["Ga", 0.8333, 0.5, 0.1582], ["Ga", 0.0, 0.8333, 0.1582], ["Ga", 1.0, 0.3333, 0.1582], ["N", 0.0, 0.5, 0.1712], ["N", 0.1667, 0.8333, 0.1712], ["N", 0.0, 0.0, 0.1712], ["N", 0.1667, 0.3333, 0.1712], ["N", 0.3333, 0.6667, 0.1712], ["N", 0.3333, 0.1667, 0.1712], ["N", 0.5, 0.5, 0.1712], ["N", 0.6667, 0.8333, 0.1712], ["N", 0.5, 0.0, 0.1712], ["N", 0.6667, 0.3333, 0.1712], ["N", 0.8333, 0.6667, 0.1712], ["N", 0.8333, 0.1667, 0.1712], ["Ga", 0.0, 0.5, 0.2109], ["Ga", 0.1667, 0.8333, 0.2109], ["Ga", 0.0, 0.0, 0.2109], ["Ga", 0.1667, 0.3333, 0.2109], ["Ga", 0.3333, 0.6667, 0.2109], ["Ga", 0.3333, 0.1667, 0.2109], ["Ga", 0.5, 0.5, 0.2109], ["Ga", 0.6667, 0.8333, 0.2109], ["Ga", 0.5, 0.0, 0.2109], ["Ga", 0.6667, 0.3333, 0.2109], ["Ga", 0.8333, 0.6667, 0.2109], ["Ga", 0.8333, 0.1667, 0.2109], ["N", 0.1667, 0.6667, 0.2239], ["N", 0.3333, 1.0, 0.2239], ["N", 0.1667, 0.1667, 0.2239], ["N", 0.3333, 0.5, 0.2239], ["N", 0.5, 0.8333, 0.2239], ["N", 0.5, 0.3333, 0.2239], ["N", 0.6667, 0.6667, 0.2239], ["N", 0.8333, 1.0, 0.2239], ["N", 0.6667, 0.1667, 0.2239], ["N", 0.8333, 0.5, 0.2239], ["N", 0.0, 0.8333, 0.2239], ["N", 1.0, 0.3333, 0.2239], ["H", 0.3333, 1.0, 0.2446], ["H", 0.1667, 0.1667, 0.2446], ["H", 0.3333, 0.5, 0.2446], ["H", 0.5, 0.8333, 0.2446], ["H", 0.6667, 0.6667, 0.2446], ["H", 0.6667, 0.1667, 0.2446], ["H", 0.8333, 0.5, 0.2446], ["H", 0.0, 0.8333, 0.2446], ["H", 1.0, 0.3333, 0.2446], ["O", 0.45, 0.3633, 0.7408], ["Al", 0.8466, 0.374, 0.6859], ["Al", 0.5183, 0.7463, 0.7646], ["O", 0.5243, 0.0131, 0.8702], ["Al", 0.3249, 0.1659, 0.6652], ["O", 0.7428, 0.0711, 0.7088], ["N", 0.488, 0.4435, 0.8749], ["O", 0.9676, 0.3264, 0.6991], ["O", 0.4192, 0.8161, 0.7503], ["O", 0.9988, 0.8557, 0.9136], ["O", 0.3697, 0.1794, 0.6992], ["N", 0.9668, 0.454, 0.824], ["N", 0.4319, 0.9155, 0.9314], ["Ga", 0.4223, 0.5192, 0.7302], ["Al", 0.4236, 0.5548, 0.8559], ["N", 0.8596, 0.1805, 0.6077], ["Ga", 0.3291, 0.0233, 0.9441], ["O", 0.2554, 0.7264, 0.6731], ["Al", 0.5275, 0.3376, 0.7109], ["Ga", 0.4775, 0.0442, 0.9016], ["Ga", 0.8723, 0.5627, 0.6351], ["O", 0.1828, 0.0846, 0.7384], ["Al", 0.6054, 0.0133, 0.798], ["O", 0.1481, 0.1806, 0.891], ["O", 0.0908, 0.5578, 0.7352], ["O", 0.4228, 0.5854, 0.6538], ["O", 0.4647, 0.5371, 0.8187], ["N", 0.2413, 0.5095, 0.8645], ["Al", 0.1854, 0.5543, 0.8964], ["O", 0.3644, 0.1717, 0.9663], ["Al", 0.7821, 0.7735, 0.7311], ["N", 0.1737, 0.8464, 0.9567], ["N", 0.412, 0.1653, 0.9146], ["N", 0.8678, 0.9406, 0.7488], ["N", 0.9281, 0.5712, 0.6736], ["O", 0.604, 0.8362, 0.7952], ["O", 0.6638, 0.8624, 0.6061], ["Al", 0.3325, 0.2068, 0.7577], ["Ga", 0.2454, 0.873, 0.8045], ["Al", 0.5214, 0.7981, 0.9392], ["Ga", 0.3394, 0.2734, 0.8946], ["Al", 0.0287, 0.085, 0.7328], ["O", 0.1356, 0.8375, 0.7138], ["Ga", 0.0413, 0.6989, 0.7439], ["N", 0.9393, 0.4655, 0.613], ["Ga", 0.2473, 0.6492, 0.7599], ["Al", 0.8183, 0.3042, 0.8409], ["N", 0.2725, 0.489, 0.7075], ["O", 0.6862, 0.5322, 0.6423], ["N", 0.1416, 0.7212, 0.7774], ["O", 0.6697, 0.487, 0.9233], ["N", 0.0831, 0.8018, 0.8252], ["Al", 0.2451, 0.7555, 0.9298], ["Al", 0.9318, 0.9226, 0.6764], ["Ga", 0.5469, 0.3781, 0.622], ["Ga", 0.996, 0.9827, 0.8928], ["N", 0.7938, 0.7594, 0.81], ["O", 0.3948, 0.0872, 0.7507], ["O", 0.1674, 0.1359, 0.6525], ["O", 0.4339, 0.6848, 0.968], ["O", 0.1396, 0.6826, 0.9019], ["Al", 0.5697, 0.3544, 0.8585], ["Al", 0.2723, 0.5643, 0.6746], ["O", 0.3112, 0.1494, 0.605], ["O", 0.6594, 0.3498, 0.9643], ["Ga", 0.5423, 0.5251, 0.6643], ["Ga", 0.7918, 0.5752, 0.7], ["Al", 0.7958, 0.4999, 0.948], ["O", 0.8997, 0.0672, 0.9122], ["O", 0.9677, 0.9677, 0.9623], ["O", 0.4396, 0.3336, 0.653], ["N", 0.9423, 0.9509, 0.8573], ["Al", 0.6191, 0.7187, 0.8215], ["Ga", 0.0207, 0.624, 0.8114], ["O", 0.8616, 0.6613, 0.7362], ["O", 0.886, 0.1887, 0.9611], ["O", 0.6842, 0.1449, 0.8246], ["N", 0.6643, 0.0796, 0.7641], ["Ga", 0.7384, 0.2384, 0.6243], ["O", 0.3647, 0.6629, 0.6065], ["Ga", 0.9294, 0.0886, 0.8398], ["Al", 0.1001, 0.4198, 0.8397], ["Al", 0.349, 0.5111, 0.9488], ["O", 0.4578, 0.9538, 0.6039], ["Ga", 0.8121, 0.105, 0.7436], ["O", 0.5313, 0.8906, 0.6526], ["O", 0.361, 0.0312, 0.6528], ["Al", 0.3479, 0.0145, 0.6171], ["O", 0.8653, 0.6718, 0.9621], ["Ga", 0.0705, 0.2377, 0.7848], ["O", 0.1786, 0.8711, 0.6077], ["Ga", 0.8474, 0.91, 0.7865], ["N", 0.0245, 0.242, 0.7474], ["O", 0.5693, 0.7224, 0.8543], ["O", 0.2998, 0.6203, 0.9261], ["N", 0.4287, 0.9642, 0.8102], ["N", 0.9311, 0.0853, 0.8026], ["Al", 0.0243, 0.8614, 0.6215], ["O", 0.559, 0.512, 0.7001], ["O", 0.0435, 0.3873, 0.9125], ["O", 0.0269, 0.8511, 0.6578], ["N", 0.1774, 0.404, 0.9643], ["O", 0.1677, 0.3881, 0.8092], ["Al", 0.0966, 0.4029, 0.7238], ["O", 0.991, 0.0708, 0.698], ["Al", 0.5059, 0.0808, 0.8398], ["O", 0.3879, 0.4111, 0.9225], ["O", 0.9436, 0.4719, 0.9591], ["O", 0.8908, 0.7004, 0.6085], ["Al", 0.9411, 0.829, 0.8335], ["O", 0.1668, 0.4582, 0.6461], ["Ga", 0.8365, 0.0097, 0.6207], ["O", 0.6035, 0.6955, 0.7404], ["Al", 0.0001, 0.834, 0.9475], ["O", 0.1859, 0.3279, 0.6061], ["Al", 0.8567, 0.0272, 0.9468], ["O", 0.4652, 0.4753, 0.606], ["O", 0.5723, 0.6998, 0.9194], ["Al", 0.5619, 0.5476, 0.9081], ["N", 0.9999, 0.0033, 0.6073], ["O", 0.4202, 0.9769, 0.7078], ["Al", 0.3344, 0.4461, 0.7948], ["Al", 0.9939, 0.3563, 0.6323], ["O", 0.812, 0.7676, 0.6951], ["O", 0.4766, 0.4694, 0.9665], ["Al", 0.3214, 0.4969, 0.623], ["O", 0.7287, 0.3685, 0.8593], ["N", 0.9497, 0.25, 0.8565], ["Al", 0.286, 0.0183, 0.7204], ["N", 0.7027, 0.3775, 0.7033], ["N", 0.6051, 0.2645, 0.6066], ["Ga", 0.0092, 0.2364, 0.8917], ["Ga", 0.4964, 0.3336, 0.9454], ["Al", 0.0164, 0.3641, 0.9485], ["O", 0.8458, 0.996, 0.6575], ["Ga", 0.5122, 0.0099, 0.7418], ["Al", 0.8681, 0.1383, 0.6832], ["N", 0.8367, 0.2626, 0.6569], ["O", 0.6848, 0.9059, 0.9593], ["Ga", 0.4169, 0.9134, 0.674], ["N", 0.3598, 0.5651, 0.7663], ["Ga", 0.0939, 0.7386, 0.6802], ["Al", 0.1636, 0.1634, 0.6184], ["O", 0.2707, 0.2693, 0.7833], ["O", 0.448, 0.1995, 0.8449], ["Al", 0.5, 0.8303, 0.62]]}, "structure_after_r2scan": {"lattice_angstrom": [[9.567, 5.524, 0.0], [-9.567, 5.524, 0.0], [0.0, 0.0, 49.251]], "sites_fractional": [["Ga", 0.987, 0.4934, 0.5755], ["Ga", 0.1664, 0.8326, 0.5696], ["Ga", 0.9977, 0.9965, 0.5687], ["Ga", 0.1657, 0.3321, 0.5679], ["Ga", 0.3318, 0.6643, 0.5692], ["Ga", 0.3327, 0.1665, 0.5671], ["Ga", 0.4962, 0.498, 0.5691], ["Ga", 0.667, 0.834, 0.5687], ["Ga", 0.5009, 0.9969, 0.5673], ["Ga", 0.6604, 0.3228, 0.5701], ["Ga", 0.8373, 0.6658, 0.5712], ["Ga", 0.8398, 0.1678, 0.5698], ["N", 0.1609, 0.6617, 0.5592], ["N", 0.3332, 0.9987, 0.5559], ["N", 0.1646, 0.1648, 0.5557], ["N", 0.3318, 0.4994, 0.5559], ["N", 0.4982, 0.8286, 0.5556], ["N", 0.4988, 0.333, 0.556], ["N", 0.6684, 0.6655, 0.5583], ["N", 0.8333, 0.9982, 0.5557], ["N", 0.6691, 0.1619, 0.556], ["N", 0.8273, 0.4957, 0.5579], ["N", 0.0002, 0.8307, 0.5562], ["N", 0.0023, 0.339, 0.557], ["Ga", 0.1646, 0.6647, 0.5182], ["Ga", 0.333, 0.9994, 0.5164], ["Ga", 0.166, 0.1664, 0.5164], ["Ga", 0.3331, 0.5, 0.5166], ["Ga", 0.4998, 0.8325, 0.5164], ["Ga", 0.5007, 0.3337, 0.5167], ["Ga", 0.6678, 0.6666, 0.5176], ["Ga", 0.8334, 0.0004, 0.5167], ["Ga", 0.6676, 0.1665, 0.5168], ["Ga", 0.8332, 0.4996, 0.5181], ["Ga", 0.9998, 0.8328, 0.5169], ["Ga", 0.0001, 0.3352, 0.5175], ["N", 0.0, 0.5, 0.504], ["N", 0.1667, 0.8333, 0.504], ["N", 0.0, 0.0, 0.504], ["N", 0.1667, 0.3333, 0.504], ["N", 0.3333, 0.6667, 0.504], ["N", 0.3333, 0.1667, 0.504], ["N", 0.5, 0.5, 0.504], ["N", 0.6667, 0.8333, 0.504], ["N", 0.5, 0.0, 0.504], ["N", 0.6667, 0.3333, 0.504], ["N", 0.8333, 0.6667, 0.504], ["N", 0.8333, 0.1667, 0.504], ["Ga", 0.0, 0.5, 0.4642], ["Ga", 0.1667, 0.8333, 0.4642], ["Ga", 0.0, 0.0, 0.4642], ["Ga", 0.1667, 0.3333, 0.4642], ["Ga", 0.3333, 0.6667, 0.4642], ["Ga", 0.3333, 0.1667, 0.4642], ["Ga", 0.5, 0.5, 0.4642], ["Ga", 0.6667, 0.8333, 0.4642], ["Ga", 0.5, 0.0, 0.4642], ["Ga", 0.6667, 0.3333, 0.4642], ["Ga", 0.8333, 0.6667, 0.4642], ["Ga", 0.8333, 0.1667, 0.4642], ["N", 0.1667, 0.6667, 0.4512], ["N", 0.3333, 1.0, 0.4512], ["N", 0.1667, 0.1667, 0.4512], ["N", 0.3333, 0.5, 0.4512], ["N", 0.5, 0.8333, 0.4512], ["N", 0.5, 0.3333, 0.4512], ["N", 0.6667, 0.6667, 0.4512], ["N", 0.8333, 1.0, 0.4512], ["N", 0.6667, 0.1667, 0.4512], ["N", 0.8333, 0.5, 0.4512], ["N", 0.0, 0.8333, 0.4512], ["N", 1.0, 0.3333, 0.4512], ["Ga", 0.1667, 0.6667, 0.4115], ["Ga", 0.3333, 1.0, 0.4115], ["Ga", 0.1667, 0.1667, 0.4115], ["Ga", 0.3333, 0.5, 0.4115], ["Ga", 0.5, 0.8333, 0.4115], ["Ga", 0.5, 0.3333, 0.4115], ["Ga", 0.6667, 0.6667, 0.4115], ["Ga", 0.8333, 1.0, 0.4115], ["Ga", 0.6667, 0.1667, 0.4115], ["Ga", 0.8333, 0.5, 0.4115], ["Ga", 0.0, 0.8333, 0.4115], ["Ga", 1.0, 0.3333, 0.4115], ["N", 0.0, 0.5, 0.3985], ["N", 0.1667, 0.8333, 0.3985], ["N", 0.0, 0.0, 0.3985], ["N", 0.1667, 0.3333, 0.3985], ["N", 0.3333, 0.6667, 0.3985], ["N", 0.3333, 0.1667, 0.3985], ["N", 0.5, 0.5, 0.3985], ["N", 0.6667, 0.8333, 0.3985], ["N", 0.5, 0.0, 0.3985], ["N", 0.6667, 0.3333, 0.3985], ["N", 0.8333, 0.6667, 0.3985], ["N", 0.8333, 0.1667, 0.3985], ["Ga", 0.0, 0.5, 0.3587], ["Ga", 0.1667, 0.8333, 0.3587], ["Ga", 0.0, 0.0, 0.3587], ["Ga", 0.1667, 0.3333, 0.3587], ["Ga", 0.3333, 0.6667, 0.3587], ["Ga", 0.3333, 0.1667, 0.3587], ["Ga", 0.5, 0.5, 0.3587], ["Ga", 0.6667, 0.8333, 0.3587], ["Ga", 0.5, 0.0, 0.3587], ["Ga", 0.6667, 0.3333, 0.3587], ["Ga", 0.8333, 0.6667, 0.3587], ["Ga", 0.8333, 0.1667, 0.3587], ["N", 0.1667, 0.6667, 0.3458], ["N", 0.3333, 1.0, 0.3458], ["N", 0.1667, 0.1667, 0.3458], ["N", 0.3333, 0.5, 0.3458], ["N", 0.5, 0.8333, 0.3458], ["N", 0.5, 0.3333, 0.3458], ["N", 0.6667, 0.6667, 0.3458], ["N", 0.8333, 1.0, 0.3458], ["N", 0.6667, 0.1667, 0.3458], ["N", 0.8333, 0.5, 0.3458], ["N", 0.0, 0.8333, 0.3458], ["N", 1.0, 0.3333, 0.3458], ["H", 0.3333, 1.0, 0.325], ["H", 0.1667, 0.1667, 0.325], ["H", 0.3333, 0.5, 0.325], ["H", 0.5, 0.8333, 0.325], ["H", 0.6667, 0.6667, 0.325], ["H", 0.6667, 0.1667, 0.325], ["H", 0.8333, 0.5, 0.325], ["H", 0.0, 0.8333, 0.325], ["H", 1.0, 0.3333, 0.325], ["Ga", 0.996, 0.4982, 0.9978], ["Ga", 0.1706, 0.8331, 0.9966], ["Ga", 0.9996, 0.0001, 0.0003], ["Ga", 0.1701, 0.3429, 0.9989], ["Ga", 0.3382, 0.6618, 0.9999], ["Ga", 0.3354, 0.1716, 0.0026], ["Ga", 0.4996, 0.5, 0.0021], ["Ga", 0.6632, 0.8378, 0.9965], ["Ga", 0.5006, 0.0019, 0.0062], ["Ga", 0.6642, 0.3356, 0.0014], ["Ga", 0.8361, 0.6701, 0.0003], ["Ga", 0.8407, 0.1709, 0.9992], ["N", 0.168, 0.6655, 0.0103], ["N", 0.3316, 0.9982, 0.0134], ["N", 0.165, 0.1692, 0.0124], ["N", 0.3363, 0.5015, 0.0156], ["N", 0.5021, 0.8369, 0.0136], ["N", 0.5019, 0.3343, 0.0155], ["N", 0.6701, 0.6745, 0.0114], ["N", 0.8319, 0.0006, 0.0123], ["N", 0.6706, 0.1689, 0.012], ["N", 0.8341, 0.5027, 0.0131], ["N", 0.0058, 0.8353, 0.0125], ["N", 0.9976, 0.3366, 0.0135], ["Ga", 0.1665, 0.666, 0.0513], ["Ga", 0.3311, 0.9988, 0.0533], ["Ga", 0.1656, 0.1678, 0.0523], ["Ga", 0.333, 0.4996, 0.0535], ["Ga", 0.5007, 0.8319, 0.0532], ["Ga", 0.5004, 0.334, 0.0539], ["Ga", 0.6674, 0.6685, 0.0518], ["Ga", 0.8327, 0.9998, 0.052], ["Ga", 0.6693, 0.1686, 0.053], ["Ga", 0.8345, 0.5009, 0.0525], ["Ga", 0.0013, 0.8337, 0.0522], ["Ga", 0.0003, 0.3345, 0.0524], ["N", 0.0, 0.5, 0.0657], ["N", 0.1667, 0.8333, 0.0657], ["N", 0.0, 0.0, 0.0657], ["N", 0.1667, 0.3333, 0.0657], ["N", 0.3333, 0.6667, 0.0657], ["N", 0.3333, 0.1667, 0.0657], ["N", 0.5, 0.5, 0.0657], ["N", 0.6667, 0.8333, 0.0657], ["N", 0.5, 0.0, 0.0657], ["N", 0.6667, 0.3333, 0.0657], ["N", 0.8333, 0.6667, 0.0657], ["N", 0.8333, 0.1667, 0.0657], ["Ga", 0.0, 0.5, 0.1055], ["Ga", 0.1667, 0.8333, 0.1055], ["Ga", 0.0, 0.0, 0.1055], ["Ga", 0.1667, 0.3333, 0.1055], ["Ga", 0.3333, 0.6667, 0.1055], ["Ga", 0.3333, 0.1667, 0.1055], ["Ga", 0.5, 0.5, 0.1055], ["Ga", 0.6667, 0.8333, 0.1055], ["Ga", 0.5, 0.0, 0.1055], ["Ga", 0.6667, 0.3333, 0.1055], ["Ga", 0.8333, 0.6667, 0.1055], ["Ga", 0.8333, 0.1667, 0.1055], ["N", 0.1667, 0.6667, 0.1185], ["N", 0.3333, 1.0, 0.1185], ["N", 0.1667, 0.1667, 0.1185], ["N", 0.3333, 0.5, 0.1185], ["N", 0.5, 0.8333, 0.1185], ["N", 0.5, 0.3333, 0.1185], ["N", 0.6667, 0.6667, 0.1185], ["N", 0.8333, 1.0, 0.1185], ["N", 0.6667, 0.1667, 0.1185], ["N", 0.8333, 0.5, 0.1185], ["N", 0.0, 0.8333, 0.1185], ["N", 1.0, 0.3333, 0.1185], ["Ga", 0.1667, 0.6667, 0.1582], ["Ga", 0.3333, 1.0, 0.1582], ["Ga", 0.1667, 0.1667, 0.1582], ["Ga", 0.3333, 0.5, 0.1582], ["Ga", 0.5, 0.8333, 0.1582], ["Ga", 0.5, 0.3333, 0.1582], ["Ga", 0.6667, 0.6667, 0.1582], ["Ga", 0.8333, 1.0, 0.1582], ["Ga", 0.6667, 0.1667, 0.1582], ["Ga", 0.8333, 0.5, 0.1582], ["Ga", 0.0, 0.8333, 0.1582], ["Ga", 1.0, 0.3333, 0.1582], ["N", 0.0, 0.5, 0.1712], ["N", 0.1667, 0.8333, 0.1712], ["N", 0.0, 0.0, 0.1712], ["N", 0.1667, 0.3333, 0.1712], ["N", 0.3333, 0.6667, 0.1712], ["N", 0.3333, 0.1667, 0.1712], ["N", 0.5, 0.5, 0.1712], ["N", 0.6667, 0.8333, 0.1712], ["N", 0.5, 0.0, 0.1712], ["N", 0.6667, 0.3333, 0.1712], ["N", 0.8333, 0.6667, 0.1712], ["N", 0.8333, 0.1667, 0.1712], ["Ga", 0.0, 0.5, 0.2109], ["Ga", 0.1667, 0.8333, 0.2109], ["Ga", 0.0, 0.0, 0.2109], ["Ga", 0.1667, 0.3333, 0.2109], ["Ga", 0.3333, 0.6667, 0.2109], ["Ga", 0.3333, 0.1667, 0.2109], ["Ga", 0.5, 0.5, 0.2109], ["Ga", 0.6667, 0.8333, 0.2109], ["Ga", 0.5, 0.0, 0.2109], ["Ga", 0.6667, 0.3333, 0.2109], ["Ga", 0.8333, 0.6667, 0.2109], ["Ga", 0.8333, 0.1667, 0.2109], ["N", 0.1667, 0.6667, 0.2239], ["N", 0.3333, 1.0, 0.2239], ["N", 0.1667, 0.1667, 0.2239], ["N", 0.3333, 0.5, 0.2239], ["N", 0.5, 0.8333, 0.2239], ["N", 0.5, 0.3333, 0.2239], ["N", 0.6667, 0.6667, 0.2239], ["N", 0.8333, 1.0, 0.2239], ["N", 0.6667, 0.1667, 0.2239], ["N", 0.8333, 0.5, 0.2239], ["N", 0.0, 0.8333, 0.2239], ["N", 1.0, 0.3333, 0.2239], ["H", 0.3333, 1.0, 0.2446], ["H", 0.1667, 0.1667, 0.2446], ["H", 0.3333, 0.5, 0.2446], ["H", 0.5, 0.8333, 0.2446], ["H", 0.6667, 0.6667, 0.2446], ["H", 0.6667, 0.1667, 0.2446], ["H", 0.8333, 0.5, 0.2446], ["H", 0.0, 0.8333, 0.2446], ["H", 1.0, 0.3333, 0.2446], ["O", 0.4467, 0.3508, 0.7417], ["Al", 0.8435, 0.3628, 0.6865], ["Al", 0.511, 0.7328, 0.7649], ["O", 0.5165, 0.002, 0.87], ["Al", 0.3223, 0.1596, 0.6659], ["O", 0.739, 0.0603, 0.7084], ["N", 0.481, 0.4325, 0.8746], ["O", 0.9665, 0.3149, 0.6985], ["O", 0.4115, 0.8016, 0.7504], ["O", 0.9942, 0.8518, 0.914], ["O", 0.3663, 0.1698, 0.6998], ["N", 0.9568, 0.4412, 0.8235], ["N", 0.4286, 0.9098, 0.9317], ["Ga", 0.4173, 0.5059, 0.731], ["Al", 0.4127, 0.5413, 0.8555], ["N", 0.8608, 0.1773, 0.6078], ["Ga", 0.3267, 0.0185, 0.944], ["O", 0.2515, 0.7159, 0.6735], ["Al", 0.5254, 0.325, 0.712], ["Ga", 0.4711, 0.0363, 0.9011], ["Ga", 0.8696, 0.557, 0.6359], ["O", 0.1781, 0.0721, 0.739], ["Al", 0.5976, 0.0002, 0.7981], ["O", 0.1435, 0.1733, 0.8915], ["O", 0.0856, 0.5458, 0.7343], ["O", 0.4213, 0.5767, 0.6545], ["O", 0.457, 0.5238, 0.8189], ["N", 0.2312, 0.497, 0.8646], ["Al", 0.1777, 0.547, 0.8959], ["O", 0.3662, 0.1669, 0.9666], ["Al", 0.7754, 0.7609, 0.7313], ["N", 0.1711, 0.8423, 0.957], ["N", 0.4085, 0.1589, 0.9147], ["N", 0.8618, 0.9286, 0.7488], ["N", 0.9234, 0.5609, 0.6741], ["O", 0.5965, 0.8227, 0.7956], ["O", 0.6633, 0.8608, 0.6062], ["Al", 0.3276, 0.1938, 0.7584], ["Ga", 0.2374, 0.8585, 0.8048], ["Al", 0.5194, 0.7943, 0.9389], ["Ga", 0.3342, 0.265, 0.8943], ["Al", 0.0244, 0.0725, 0.7331], ["O", 0.1306, 0.8274, 0.7138], ["Ga", 0.035, 0.6849, 0.7438], ["N", 0.9377, 0.4611, 0.6132], ["Ga", 0.2399, 0.6354, 0.7596], ["Al", 0.8096, 0.2929, 0.8405], ["N", 0.2697, 0.4755, 0.7077], ["O", 0.6847, 0.5283, 0.6426], ["N", 0.1333, 0.7067, 0.7774], ["O", 0.6663, 0.4826, 0.9231], ["N", 0.076, 0.7875, 0.8258], ["Al", 0.2419, 0.7494, 0.9296], ["Al", 0.9231, 0.9092, 0.677], ["Ga", 0.5462, 0.3738, 0.6224], ["Ga", 0.9913, 0.9765, 0.8923], ["N", 0.7866, 0.7457, 0.8105], ["O", 0.3905, 0.0753, 0.7512], ["O", 0.168, 0.1344, 0.6526], ["O", 0.4315, 0.6818, 0.9678], ["O", 0.1321, 0.6753, 0.9025], ["Al", 0.561, 0.3432, 0.8576], ["Al", 0.2701, 0.5546, 0.6754], ["O", 0.3102, 0.1437, 0.6052], ["O", 0.6572, 0.3493, 0.9645], ["Ga", 0.5403, 0.5164, 0.6653], ["Ga", 0.7846, 0.5609, 0.7006], ["Al", 0.7926, 0.4968, 0.9476], ["O", 0.8959, 0.062, 0.9123], ["O", 0.9657, 0.9641, 0.9628], ["O", 0.4405, 0.3258, 0.6534], ["N", 0.9345, 0.9396, 0.8574], ["Al", 0.6122, 0.7062, 0.822], ["Ga", 0.0098, 0.6107, 0.8108], ["O", 0.8561, 0.6495, 0.7362], ["O", 0.8855, 0.185, 0.9615], ["O", 0.6754, 0.1327, 0.8247], ["N", 0.6586, 0.0654, 0.7642], ["Ga", 0.7387, 0.2352, 0.6243], ["O", 0.3658, 0.6598, 0.6067], ["Ga", 0.9217, 0.0777, 0.8396], ["Al", 0.0903, 0.4087, 0.8392], ["Al", 0.3479, 0.5084, 0.9478], ["O", 0.4568, 0.9511, 0.6042], ["Ga", 0.8054, 0.0891, 0.7435], ["O", 0.5289, 0.8859, 0.653], ["O", 0.3549, 0.0223, 0.6533], ["Al", 0.3437, 0.0072, 0.6179], ["O", 0.8634, 0.668, 0.9623], ["Ga", 0.0626, 0.224, 0.7849], ["O", 0.1757, 0.8658, 0.6078], ["Ga", 0.8373, 0.8958, 0.7867], ["N", 0.0195, 0.2294, 0.7473], ["O", 0.5597, 0.7084, 0.8548], ["O", 0.2944, 0.6138, 0.9257], ["N", 0.4209, 0.9517, 0.81], ["N", 0.9239, 0.0715, 0.8025], ["Al", 0.0213, 0.8556, 0.6219], ["O", 0.5583, 0.4998, 0.7009], ["O", 0.038, 0.3806, 0.9124], ["O", 0.0215, 0.8427, 0.658], ["N", 0.176, 0.4058, 0.9645], ["O", 0.1597, 0.3747, 0.8093], ["Al", 0.0931, 0.3897, 0.7238], ["O", 0.9871, 0.0582, 0.6982], ["Al", 0.497, 0.0685, 0.8393], ["O", 0.3844, 0.4033, 0.9226], ["O", 0.9391, 0.4668, 0.9593], ["O", 0.8892, 0.6952, 0.6085], ["Al", 0.9357, 0.8188, 0.8334], ["O", 0.1658, 0.4528, 0.6462], ["Ga", 0.8372, 0.0069, 0.6211], ["O", 0.5977, 0.6817, 0.7412], ["Al", 0.9983, 0.8303, 0.9476], ["O", 0.1873, 0.3246, 0.6062], ["Al", 0.8555, 0.0237, 0.9466], ["O", 0.4635, 0.4701, 0.6062], ["O", 0.5651, 0.6887, 0.9202], ["Al", 0.5571, 0.5401, 0.9071], ["N", 0.9998, 0.9995, 0.6074], ["O", 0.4148, 0.9662, 0.7082], ["Al", 0.3264, 0.4317, 0.795], ["Al", 0.9925, 0.3529, 0.633], ["O", 0.8034, 0.755, 0.6952], ["O", 0.4702, 0.4625, 0.9667], ["Al", 0.3215, 0.4935, 0.6236], ["O", 0.719, 0.3554, 0.8595], ["N", 0.9413, 0.2392, 0.8564], ["Al", 0.281, 0.0071, 0.7209], ["N", 0.7004, 0.3636, 0.7043], ["N", 0.607, 0.2639, 0.6065], ["Ga", 0.0063, 0.2312, 0.8911], ["Ga", 0.4924, 0.3287, 0.9448], ["Al", 0.0138, 0.3605, 0.948], ["O", 0.8432, 0.9878, 0.6576], ["Ga", 0.5051, 0.9957, 0.7423], ["Al", 0.8668, 0.1289, 0.6834], ["N", 0.8345, 0.2544, 0.6568], ["O", 0.6831, 0.9026, 0.9594], ["Ga", 0.4116, 0.9034, 0.6746], ["N", 0.352, 0.5512, 0.7667], ["Ga", 0.0895, 0.7275, 0.6808], ["Al", 0.1639, 0.1601, 0.6187], ["O", 0.265, 0.2551, 0.784], ["O", 0.438, 0.1862, 0.8451], ["Al", 0.4999, 0.8276, 0.6205]]}, "definitions": "The barrier for holes is the channel's valence edge less the insulator's, and that for electrons is the insulator's conduction edge less the channel's. By our own rule, the glass's valence edge passes over one filled level for every 20 anions, which in oxides usually puts it 0.2 to 0.7 eV under the highest, and with nitrogen can put it further. Its conduction edge passes over up to as many empty levels that are spread over fewer than ten atoms.", "run_times": ["r²SCAN and HSE06 on the channel's crystal (4 atoms): 11 s on 16 vCPUs (Intel Xeon).", "melt, quench and vibrations of the glass with PET-MAD, 6 runs (127 atoms): 2,342 to 5,694 s each on 4 vCPUs (AMD EPYC).", "r²SCAN relaxation of the glass in the DFT code, 6 runs (127 atoms): 128 to 380 s each on 16 vCPUs (AMD EPYC, Intel Xeon).", "levels of the glass in the DFT code, once with HSE06 and twice with dielectric-dependent PBE0, 6 runs (127 atoms): 164 to 456 s each on 16 vCPUs (AMD EPYC, Intel Xeon).", "melt and quench of the insulator on the channel with PET-MAD, 10 runs (314 atoms): 1,234 to 1,702 s each on 16 vCPUs (AMD EPYC).", "r²SCAN relaxation of the stack in the DFT code, 10 runs (404 atoms): 405 to 1,304 s each on 16 vCPUs (Intel Xeon)."]}